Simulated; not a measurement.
{"formula": "BaZrF6", "space_group": "Cmme", "property": "surface energy and band edges", "of": {"face": "(2 0 1)", "termination": "4 F, with 2 F at 0.69 Å beneath it as cut"}, "method": {"name": "r²SCAN on a slab, with HSE06 for the band edges that are marked so", "program": "dft", "known_error": "In our tests on ten faces, ionisation energies were on average 0.4 eV off in HSE06 and 0.8 in r²SCAN, and up to 1.1 and 1.7 too low (MgO), and seven faces' affinities 0.3 and 0.4 eV off on average, and up to 0.9 and 1.2; the surface energy is untested."}, "notes": ["The band edges are the crystal's own, and leave out the face's states in the gap.", "The cut breaks 10.4 Ba–F (2.67 to 2.93 Å) and 5.2 Zr–F (2.23 Å) bonds per nm², for the two new faces together.", "The slab is bare and stoichiometric. A learned potential (PET-OMat) chose its cut and starting positions, from which r²SCAN relaxed it, with its middle held. A reconstruction may have been missed.", "The remaining notes are on the crystal's structure and ground state.", "A real form can lie above another if it is made at high pressure or temperature. DFT can also misrank two forms, as r²SCAN puts rutile above anatase, and hcp Co above bcc.", "The gap of a halide in r²SCAN is typically 25 to 35% too narrow, by our tests."], "caution": "Some of these results are doubtful; see the notes after them.", "values": {"surface_energy_J_per_m2": 0.36, "ionisation_energy_eV": 9.02, "electron_affinity_eV": 1.83, "ionisation_energy_hse06_eV": 10.11, "electron_affinity_hse06_eV": 1.39, "gap_at_face_eV": 6.86, "filled_surface_states_above_valence_top_eV": 0.33, "tensile_surface_stress_averaged_over_directions_N_per_m": 1.4, "outer_atoms_move_out_from_slab_middle_A": {"F": 0.04}}, "structure": {"cell": {"a": 7.626, "b": 11.514, "c": 5.464}, "sites": [["Ba", "4g", 0, 0.25, 0.4377], ["Zr", "4a", 0.25, 0, 0], ["F", "8m", 0, 0.0658, 0.1586], ["F", "16o", 0.1924, 0.1265, 0.7518]], "relaxed_in": "r²SCAN", "starting_structure": "a measured one from the Crystallography Open Database", "slab": {"atoms": 96, "thickness_A": 18.8, "surface_cell": {"a": 8.81, "b": 8.81, "gamma": 81.7}}}, "ground_state": {"method": "r²SCAN", "program": "dft", "energy_above_hull_meV_per_atom": 9, "magnetic_order": "none"}, "notes_on_the_results": {"notes": ["The gap is wider than any in our tests, so the band edges may be off by more than in those.", "The remaining notes are on the crystal's structure and ground state.", "The crystal lies 9 meV per atom above another structure of this formula, a measured one (COD 2106543) in space group P2_1/c."]}, "run_times": {"this_property": ["The learned potential PET-OMat, first guess at the structure, which DFT may not use (16 atoms): 8 s on 4 vCPUs (Intel Xeon).", "The learned potential PET-OMat, screening and relaxations of candidate slabs, 3 runs (at most 128 atoms): from 51 s (1 face) to 9.1 min (13 faces) on 16 vCPUs (AMD EPYC), summing to 12 min.", "r²SCAN relaxation in a fixed cell, 6 runs (cell with vacuum): from 31 s (48 atoms, 6 k-points, 9 steps) to 79 s (80 atoms, 6 k-points, 8 steps) on 16 vCPUs (Intel Xeon), summing to 4.7 min.", "r²SCAN single point, 8 runs (cell with vacuum): from 9 s (48 atoms, 4 k-points) to 50 s (96 atoms, 9 k-points) on 16 vCPUs, summing to 3.0 min.", "r²SCAN single point, 2 runs (cell with vacuum): 14 s (32 atoms, 6 k-points) and 39 s (64 atoms, 9 k-points) on 4 vCPUs (AMD EPYC).", "r²SCAN single point, 3 runs (16 atoms): from 8 s (54 k-points) to 16 s (48 k-points) on 4 vCPUs, summing to 36 s.", "r²SCAN single point with band energies, 3 runs (cell with vacuum): from 42 s (48 atoms, 12 k-points, bands at 29 k-points) to 3.2 min (80 atoms, 9 k-points, bands at 20 k-points) on 16 vCPUs, summing to 5.2 min.", "r²SCAN single point with band energies (16 atoms, 36 k-points, bands at 1 k-point): 12 s on 4 vCPUs (Intel Xeon).", "HSE06 single point with band energies (16 atoms, 36 k-points, bands at 3 k-points): 11 s on 16 vCPUs (AMD EPYC).", "HSE06 single point, 3 runs (cell with vacuum): from 44 s (32 atoms, 6 k-points) to 95 s (64 atoms, 4 k-points) on 16 vCPUs (Intel Xeon), summing to 3.9 min.", "r²SCAN relaxation in a fixed cell (64 atoms, 4 k-points, cell with vacuum, 5 steps): 3.1 min on 4 vCPUs (AMD EPYC 7R43).", "Together these used 8.1 vCPU-hours.", "These runs were for 4 cuts of its faces together."]}}